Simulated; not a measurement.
{"formula": "GaAlSb2", "space_group": "I-42d", "property": "refractive index and optical absorption", "method": {"name": "r²SCAN+rVV10 by independent particles, moved to HSE06's gap, without excitons, local fields, phonons or spin–orbit coupling", "program": "dft", "known_error": "In our tests on 54 crystals with direct gaps over 1.2 eV, it missed the refractive index measured below the gap by 3% on average, while Abbe numbers were about a quarter too high, and absorption near the edge was often only half the measured."}, "notes": ["The onsets share the error of HSE06's gap. In our tests on 150 semiconductors to which it gave 1 to 4 eV, HSE06 missed the measured gap by 0.3 eV on average, and was up to about 1 eV too narrow in ionic ones.", "The remaining notes are on the crystal's structure and ground state.", "Without spin–orbit coupling, a narrow gap in r²SCAN+rVV10 of a compound of Sb, Te, Hg or Tl can be too wide as well as too narrow.", "With spin–orbit coupling a gap in r²SCAN+rVV10 is usually too narrow, so it needn't be nearer the real one than the gap without."], "caution": "Some of these results are doubtful; see the notes after them.", "structure": {"cell": {"a": 6.141, "c": 12.228}, "sites": [["Ga", "4a", 0, 0, 0], ["Al", "4b", 0, 0, 0.5], ["Sb", "8d", 0.2476, 0.25, 0.125]], "relaxed_in": "r²SCAN+rVV10", "starting_structure": "a calculated one from the Alexandria database"}, "values": {"refractive_index_at_long_wavelengths": 3.4, "electronic_permittivity": 11.6, "refractive_index_at_589_nm": 4.33, "birefringence_at_long_wavelengths": 0.009, "birefringence_at_589_nm": 0.002, "abbe_number": null, "onset_of_direct_absorption_at_1_per_μm_eV": 1.65, "onset_above_band_gap_eV": 0.23, "onset_of_direct_absorption_at_10_per_μm_eV": 2.3, "direct_absorption_at_589_nm_per_μm": 3.9, "efficiency_of_an_ideal_solar_cell_0.5_μm_thick_by_direct_absorption_percent": 24.0}, "ground_state": {"method": "r²SCAN+rVV10", "program": "dft", "energy_above_hull_meV_per_atom": 3, "magnetic_order": "none"}, "notes_on_the_results": {"notes": ["Every transition is moved up by 0.29 eV, which makes the least direct gap 1.57 eV, as in HSE06. The band gap in HSE06 is 1.42 eV, and without phonons nothing is absorbed between the two.", "The transition across r²SCAN+rVV10's least direct gap, at Γ, is allowed: its Kane energy 2|p|²/m is 8.68 eV, as a mean over polarisations (8.7 across c and 8.6 along c). Several states lie at each end, and the Kane energy is summed over those at one end.", "The polarisations' onsets lie close together: their spread, from where one reaches 1 per μm to where all do, is 0.03 eV.", "Up to 9 eV, the mean ε₂, smoothed, has peaks of 14 at 2.6 eV and 29 at 4.1 eV.", "Light of 589 nm lies above the direct gap, so the index there is the real part of a complex one, which we haven't tested and which can change fast with the wavelength. The mean index rises by 0.5374 from 656 to 486 nm, for an Abbe number of 6.2, which doesn't count, since the crystal absorbs at or near those wavelengths.", "Sunlight (AM1.5G) offers 32.1 mA/cm² above the band gap of 1.42 eV, of which a film 500 nm thick on a mirror, with no reflection at its front, absorbs 23.4 by direct transitions. With only the radiative loss of a perfect absorber with that gap, a film's efficiency would be 24.0%.", "Spin–orbit coupling, which is left out, narrows the least direct gap by 0.22 eV, and may move the onsets by as much. The absorption at 589 nm could then be much stronger."]}, "run_times": {"this_property": ["HSE06 single point with band energies (8 atoms, 75 k-points, bands at 5 k-points): 25 s on 16 vCPUs (AMD EPYC).", "r²SCAN+rVV10 single point with independent-particle optics, 2 runs (8 atoms, 75 k-points): 28 s (1 k-point for the optics, 14 empty bands) and 1.7 min (42 empty bands) on 4 vCPUs (AMD EPYC).", "Together these used 15 vCPU-minutes."]}}